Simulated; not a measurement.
{"formula": "C14H19NO4", "space_group": "P-1", "property": "spin–orbit splittings at the band edges", "method": {"name": "r²SCAN with spin–orbit coupling", "program": "dft", "known_error": "In our tests on 11 semiconductors with no atom heavier than tellurium, r²SCAN's split-off energies were typically 5% under the measured ones (in Carrier and Wei, arXiv:cond-mat/0403409), while its gaps are usually too narrow, and its spin splittings have had only one test against measurement (Sakano et al., arXiv:1205.3005)."}, "notes": ["The bands, and so the gap, were made self-consistent with spin–orbit coupling, with no atom moved.", "The crystal has an inversion, which with time reversal keeps every level twofold, so no band's spins are split.", "Coordinates of k are in the reciprocal axes of the conventional cell.", "The remaining notes are on the crystal's structure and ground state.", "In a crystal of molecules, the gap in r²SCAN+rVV10 was typically 35 to 45% narrower than by G₀W₀ in our tests."], "structure": {"cell": {"a": 7.693, "b": 7.946, "c": 10.916, "alpha": 88.34, "beta": 72.6, "gamma": 84.91}, "sites": [["C", "2i", 0.0523, 0.3947, 0.2635], ["C", "2i", 0.0689, 0.6085, 0.8196], ["C", "2i", 0.1317, 0.7687, 0.2233], ["C", "2i", 0.1304, 0.9288, 0.17], ["C", "2i", 0.2288, 0.6299, 0.1502], ["C", "2i", 0.2292, 0.9547, 0.0416], ["C", "2i", 0.2388, 0.4565, 0.2118], ["C", "2i", 0.2913, 0.3133, 0.4081], ["C", "2i", 0.2981, 0.0128, 0.4137], ["C", "2i", 0.3197, 0.657, 0.0216], ["C", "2i", 0.3237, 0.8176, 0.9665], ["C", "2i", 0.3323, 0.1451, 0.87], ["C", "2i", 0.3389, 0.4578, 0.3137], ["C", "2i", 0.3645, 0.325, 0.5218], ["H", "2i", -0.0096, 0.5944, 0.9198], ["H", "2i", 0.0577, 0.0364, 0.2276], ["H", "2i", 0.059, 0.7515, 0.3241], ["H", "2i", 0.134, 0.7268, 0.8078], ["H", "2i", 0.15, 0.0123, 0.4526], ["H", "2i", 0.1784, 0.5062, 0.7945], ["H", "2i", 0.2824, 0.0789, 0.8022], ["H", "2i", 0.299, 0.5744, 0.3692], ["H", "2i", 0.3136, 0.3669, 0.1356], ["H", "2i", 0.3063, 0.2337, 0.5959], ["H", "2i", 0.3492, 0.9064, 0.3489], ["H", "2i", 0.3164, 0.2807, 0.8543], ["H", "2i", 0.3282, 0.4516, 0.5622], ["H", "2i", 0.3583, 0.9992, 0.4925], ["H", "2i", 0.3907, 0.5503, 0.9621], ["H", "2i", 0.4014, 0.8336, 0.8668], ["H", "2i", 0.4766, 0.1048, 0.8562], ["H", "2i", 0.4868, 0.45, 0.2683], ["H", "2i", 0.5129, 0.3006, 0.4892], ["O", "2i", 0.0952, 0.3267, 0.4668], ["O", "2i", 0.1637, 0.7207, 0.5716], ["O", "2i", 0.2263, 0.1167, 0.9987], ["O", "2i", 0.348, 0.1616, 0.3395], ["N", "2i", 0.0108, 0.6654, 0.6212]], "relaxed_in": "r²SCAN+rVV10", "starting_structure": "a measured one from the Crystallography Open Database"}, "values": {"r²SCAN_gap_without_the_coupling_eV": 3.73, "r²SCAN_gap_with_the_coupling_eV": 3.73, "valence_top_at": "zone-boundary point k = (0.5, 0.5, 0.5)", "conduction_bottom_at": "zone-boundary point k = (0, 0.5, 0)", "valence_spin_splitting_meV": 0, "valence_spin_splitting_coefficient_α_eV_Å": 0, "conduction_spin_splitting_meV": 0, "conduction_spin_splitting_coefficient_α_eV_Å": 0}, "ground_state": {"method": "r²SCAN+rVV10", "program": "dft", "energy_above_hull_meV_per_atom": 262, "magnetic_order": "none"}, "notes_on_the_results": {"notes": ["Without the coupling, neither edge is a threefold level that lies clear of the other bands, so no split-off energy is given.", "The remaining notes are on the crystal's structure and ground state.", "Its volume ends 5% smaller than in the measured structure from which it began. The calculation leaves out thermal and zero-point expansion."]}, "run_times": {"this_property": ["r²SCAN single point, 2 runs (76 atoms): 10 s (18 k-points) and 20 s (72 k-points) on 16 vCPUs (AMD EPYC).", "r²SCAN single point with band energies, 3 runs (76 atoms, 18 k-points): from 12 s (bands at 30 k-points) to 34 s (bands at 96 k-points) on 16 vCPUs (AMD EPYC), summing to 72 s.", "r²SCAN+SOC single point with band energies (76 atoms, 18 k-points, with a search for the band edges over many further k-points): 31 s on 16 vCPUs (AMD EPYC).", "Together these used 35 vCPU-minutes."]}}